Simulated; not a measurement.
{"property": "binding of a point defect to a dislocation", "host": "Ge", "host_structure": "diamond-cubic", "dislocation": "90° Shockley partial", "burgers_vector": "1/6⟨112⟩, 2.32 Å long", "line": "⟨110⟩", "glide_plane": "{111}", "form": "glide set, with the single-period reconstruction, which in r²SCAN lies 0.05 eV/Å above the lowest form found", "defect": "interstitial B", "series": ["Interstitials at the 90° Shockley partial (single period) in Ge, by defect", "Interstitial B at the dislocations of Ge, by dislocation", "Interstitial B at the 90° Shockley partial (single period) in diamond-cubic elements, by host"], "definition": "The defect's energy in the perfect crystal less that at its best place found at the core, each over the same cell without it, so that a positive value means attraction. The defect is defined by the atoms added and removed, and may take any shape. The main value has the Fermi level at the middle of each method's own gap, and on each side the charge that HSE06 makes stable there, among those found. The cores' own bands keep their filling.", "cell": "A periodic cell of 576 atoms, 16.1 Å long along the line, has two straight dislocations of opposite sign, joined by a ribbon of intrinsic stacking fault. Each lies 20 Å from the nearest other, and the cell was strained to cancel its mean stress, except along the line. One dislocation takes the defect.", "method": "Plane-wave PAW DFT in our DFT code, at 0 K, with no vibrations or spin–orbit coupling. Every run has a cutoff of 330 eV (the middle of its fade, and below the program's default for many elements), with our DFT code's larger frozen core for Ge, and Gaussian smearing of 0.01 eV. r²SCAN relaxed the structures, at its own lattice. The values in HSE06 and a dielectric-dependent r²SCAN hybrid (5.6% exact exchange, which is 1/ε∞ in r²SCAN) are single points on those. Each supercell's energy follows our DFT code's search for lower electronic states, magnetic ones included. The reference is a perfect supercell of 576 atoms with the same length along the line. Forces are under 0.02 eV/Å, at the k-point (¼, ¼, ¼). Charged cells have Kumagai and Oba's correction, with r²SCAN's static permittivity (a mean of 17.7), and the two cells are aligned by the potential at the atoms farthest from the cores. A charge counts only where our own test finds its carriers bound to the defect, and not spread through the cell or along a core. A carrier that only a hybrid's own relaxation would trap is missed.", "search": "At the core the learned potential PET-MAD made 96 relaxations, from unlike hollows and other places and from random leaps. At each charge of the main search another learned potential relaxed 76 starts. In 32 more in all, the interstitial had changed places with a near atom. DFT relaxed 11 structures: the lowest of those, and at other charges its own lowest. The perfect crystal was searched likewise, with 20 in DFT.", "known_errors": "This kind of calculation missed its small check against measurements. In Si, r²SCAN binds neutral O 44% and neutral B 90% more strongly than measured, and neutral Au 53% more weakly, though measurements average over sites. A weaker check of sites, mostly against images of nitride alloys, passed with 9 of 10: in eight cases in GaN, AlN and diamond (four from one experiment) r²SCAN puts the solute on the observed side of the core, as its size alone would, and in GaN it picks the dislocation that gathers more Al, but not the one that gathers more Mg. Binding energies in other hosts, and the charge levels, are unchecked. In 15 repeats, a cell with 1.8 times the atoms changed r²SCAN's binding by 0.025 eV (3%) on average, and by up to 0.08 eV (20%) for a charged dopant in GaAs. In 5, a longer line changed it by 0.016 eV (1%) on average. In 29 random cases, two searches from different seeds, one twice as wide and neither with exchanges of atoms, gave main values within 0.05 eV in 25. For a vacancy and an interstitial in SiC they differed by 0.6 and 0.7 eV (19 and 66%). In 6 cases the energy at some charge differed by over 0.1 eV, so the other charges and the levels are less sure. On 67 bindings in 14 semiconductors, r²SCAN in VASP differed by 0.024 eV (2%) on average, and at most by 0.18 eV (43%), for Cu in InP. That leaves out five in which VASP ended in another spin state, and those in which it gave no value. In 58 tests of r²SCAN, PBEsol and RPBE on small cells, these settings gave forces within 0.5% of those at 600 eV with the default cores.", "doubts": ["Some of these results are doubtful; see the notes after them."], "charge": {"at_the_core": -1, "in_the_perfect_crystal": 1}, "binding_energy_eV": {"r²SCAN": 2.64, "HSE06": 2.69, "dielectric-dependent r²SCAN hybrid": 2.68}, "agreement": "All find attraction. They span 0.05 eV, or 2% of their mean size.", "by_charge": {"+3": {"r²SCAN at the core": "not calculated", "r²SCAN in the perfect crystal": "leaves holes in a band"}, "+1": {"r²SCAN at the core": "4 Ge at 2.11–2.16 Å, 0.0 μB, and metastable, as freeing carriers to a band gains 0.84 eV", "r²SCAN in the perfect crystal": "3 Ge at 1.92–2.03 Å, 0.0 μB"}, "0": {"r²SCAN at the core": "leaves holes in a band", "r²SCAN in the perfect crystal": "3 Ge at 1.95–2.02 Å, 1.0 μB"}, "−1": {"r²SCAN at the core": "3 Ge at 1.98–2.04 Å, 0.0 μB", "r²SCAN in the perfect crystal": "3 Ge at 1.99–2.02 Å, 0.0 μB", "binding_eV": {"r²SCAN": 2.93, "HSE06": 2.94}}, "−3": {"r²SCAN at the core": "not calculated", "r²SCAN in the perfect crystal": "leaves electrons in a band"}}, "charge_levels": {"about": "Transitions between the charges that count, in eV above the perfect crystal's valence edge, so with no shallow, hydrogen-like ones. HSE06 has only the charges that r²SCAN makes stable, or nearly so, in or near its gap, at the core or in the crystal. The core's are given only within the window in which the clean core stays neutral, as judged by the clean array's bands and by opening a bond to trap two carriers.", "r²SCAN": {"crystal's_gap": 0.34, "in_the_perfect_crystal": {"+1/0": 0.26}, "window": [0.02, 0.25], "at_the_core": "none found", "binding_eV_with_the_Fermi_level_at_the_window's_ends": [2.34, 2.8]}, "HSE06": {"crystal's_gap": 0.77, "in_the_perfect_crystal": {"+1/0": 0.46, "0/−1": 0.57}, "window": [0.04, 0.61], "at_the_core": "none found", "binding_eV_with_the_Fermi_level_at_the_window's_ends": [2.0, 2.94]}}, "structures_in_r²SCAN": {"about": "Of the main states. Atoms are given in Å from the guest, with z along the line, and at the core y normal to {111}. The crystal's nearest neighbours are 2.46 Å apart. An interstitial's clean site is the six nearest atoms of the clean cell. A Löwdin charge depends on its basis, and suits only a comparison of the two places.", "clean_core": {"period_ang": 4.02, "in_8.03_ang_of_line": {"rings_of_3_4_5_or_7_atoms": {"5": 2, "7": 6}, "atoms_without_their_four_usual_neighbours": {}}, "shortest_and_longest_bonds_ang": {"Ge–Ge": [2.4, 2.56]}, "least_and_greatest_bond_angle_deg": [96, 134]}, "at_the_core": {"ang_from_the_core's_middle": 0.8, "side": "level with its middle", "clean_site's_Voronoi_volume_percent_over_the_crystal's": 0.2, "electron's_potential_energy_at_the_clean_site_over_the_far_atoms'_eV": 0.03, "nearest_atoms": "3 Ge at 1.98–2.04 Å", "host_atoms_that_moved_over_0.3_bonds": 1, "Lowdin_charge_e": -0.4, "moment_added_to_the_cell_muB": 0.0, "charge_correction_eV": 0.04, "atoms": ["B 0.00 0.00 0.00", "Ge 0.33 -0.41 -1.91", "Ge 1.47 0.59 1.23", "Ge -1.93 -0.31 0.58", "Ge 1.02 -2.73 -1.35", "Ge 1.24 3.04 0.85", "Ge -3.05 0.57 -1.40", "Ge 0.60 -0.34 3.36", "Ge -2.21 -2.75 0.68", "Ge -1.79 -0.43 -3.25", "Ge -0.02 3.72 -1.23", "Ge 1.82 0.64 -3.45", "Ge -2.94 0.60 2.61", "Ge 3.91 -0.16 0.89", "Ge 1.05 -2.70 2.83", "Ge -1.19 -3.67 -1.32", "Ge 2.13 -3.42 0.74", "Ge -2.51 3.01 -1.30"]}, "in_the_perfect_crystal": {"nearest_atoms": "3 Ge at 1.92–2.03 Å", "host_atoms_that_moved_over_0.3_bonds": 1, "Lowdin_charge_e": -0.41, "moment_added_to_the_cell_muB": 0.0, "charge_correction_eV": 0.04, "atoms": ["B 0.00 0.00 0.00", "Ge -1.57 1.11 0.00", "Ge 1.61 1.23 0.00", "Ge -0.62 -1.93 0.00", "Ge 2.71 0.56 -2.08", "Ge 2.71 0.56 2.08", "Ge 0.37 -2.74 2.08", "Ge 0.37 -2.74 -2.08", "Ge -2.27 1.60 -2.23", "Ge -2.27 1.60 2.23", "Ge 2.67 -1.89 -2.04", "Ge 2.67 -1.89 2.04", "Ge -3.08 -2.56 0.00", "Ge 1.38 3.75 0.00", "Ge -0.86 0.61 -4.01", "Ge -0.86 0.61 4.01"]}}, "notes_on_the_results": {"doubts": ["Atoms over two bonds from the defect moved by up to 0.7 Å, so the core has shifted or been rebuilt, and the value holds for one defect in each 16 Å of line.", "Our DFT code warned of gap_may_close in HSE06 and the dielectric-dependent r²SCAN hybrid."]}, "run_times": ["r²SCAN relaxation of the host alone in the dipole's cell, with a search for lower electronic states, in our DFT code (576 atoms): 386 s on 32 vCPUs (AMD EPYC).", "a search of a defect's sites and shapes, with the learned potential PET-MAD, 2 runs (576 atoms): 413 to 598 s each on 16 vCPUs (AMD EPYC, Intel Xeon).", "r²SCAN relaxation of the defect in the dipole's cell, with a search for lower electronic states, in our DFT code, 11 runs (577 atoms): 32 to 85 s each on one H100.", "relaxations with a learned potential, and not DFT, 14 runs (577 atoms): 4 to 23 s each on one shared H100.", "r²SCAN relaxation of the host after the guest has left, in the dipole's cell, with a search for lower electronic states, in our DFT code, 4 runs (576 atoms): 33 to 46 s each on one H100.", "HSE06 single point of the defect in the dipole's cell, with a search for lower electronic states, in our DFT code (577 atoms): 54 s on one H100.", "HSE06 single point of the host alone in the dipole's cell, with a search for lower electronic states, in our DFT code (576 atoms): 48 s on one H200.", "r²SCAN relaxation of carriers that the clean core traps, in the dipole's cell, with a search for lower electronic states, in our DFT code, 2 runs (576 atoms): 402 to 1,248 s each on 32 vCPUs (AMD EPYC).", "dielectric-dependent r²SCAN hybrid single point of the defect in the dipole's cell, with a search for lower electronic states, in our DFT code (577 atoms): 67 s on one H100.", "dielectric-dependent r²SCAN hybrid single point of the host alone in the dipole's cell, with a search for lower electronic states, in our DFT code (576 atoms): 57 s on one H200.", "r²SCAN relaxation of the host alone in the perfect supercell, with a search for lower electronic states, in our DFT code (576 atoms): 359 s on 32 vCPUs (AMD EPYC).", "r²SCAN relaxation of the defect in the perfect supercell, with a search for lower electronic states, in our DFT code, 20 runs (577 atoms): 28 to 231 s each on one H100.", "HSE06 single point of the defect in the perfect supercell, with a search for lower electronic states, in our DFT code, 3 runs (577 atoms): 50 to 56 s each on one H100.", "HSE06 single point of the host alone in the perfect supercell, with a search for lower electronic states, in our DFT code (576 atoms): 46 s on one H200.", "dielectric-dependent r²SCAN hybrid single point of the defect in the perfect supercell, with a search for lower electronic states, in our DFT code (577 atoms): 65 s on one H100.", "dielectric-dependent r²SCAN hybrid single point of the host alone in the perfect supercell, with a search for lower electronic states, in our DFT code (576 atoms): 62 s on one H200."]}